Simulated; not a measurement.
{"formula": "C16H11BrCl2O2", "space_group": "P-1", "property": "orbital make-up of the electronic states", "method": {"name": "r²SCAN+rVV10, with Löwdin's projections of the states", "program": "our DFT code", "known_error": "In our tests on 61 crystals, our DFT code and VASP agreed within 0.05 eV on a centre and 1 point on a share nine times in ten, but another choice of orbitals often changes a share by 10 to 60% of itself, and typically moves a centre by 0.1 eV, or by 0.3 for an early metal's d and 0.7 for a metal's p."}, "notes": ["Our DFT code projects the states on free atoms' orbitals, made orthogonal by Löwdin's method, and our own script averages over energy, so counts and shares are approximate.", "A shell's centre is the mean energy of the middle 80% of its filled states, over all its element's atoms, and its marks are the means around their 10% and 90% points. Its count includes its share of the bonds, so a formally empty shell has one too.", "What a shell has below the lowest energy that is counted, as in the 2s bands of N, O and F, is left out, so its count can be short.", "Energies are from the valence-band top, and states are counted down to −12 eV. A shell may have gaps between its marks, so its centre is a mean and needn't be a level. Weight in a distant band can pull a mark far out, and the centre too.", "The shares of the highest filled and the lowest empty state are means over any states that are degenerate with them. Those within 0.3 eV can differ, since a flatter band nearby can outweigh that state.", "The rest of the states lies in shells that aren't named, such as most elements' outer s, or in no orbital, as between the atoms.", "These states are calculated without spin–orbit coupling, which would split Br 4p.", "The remaining notes are on the crystal's structure and ground state.", "In a crystal of molecules, the gap in r²SCAN+rVV10 was typically 35 to 45% narrower than by G₀W₀ in our tests."], "structure": {"cell": {"a": 7.382, "b": 7.815, "c": 12.91, "alpha": 83.46, "beta": 88.15, "gamma": 78.24}, "sites": [["C", "2i", 0.0629, 0.0154, 0.2541], ["C", "2i", 0.0731, 0.312, 0.1609], ["C", "2i", 0.097, 0.8863, 0.3379], ["C", "2i", 0.111, 0.1792, 0.2549], ["C", "2i", 0.1337, 0.2573, 0.0586], ["C", "2i", 0.1859, 0.921, 0.4239], ["C", "2i", 0.1906, 0.2113, 0.3456], ["C", "2i", 0.237, 0.0978, 0.0456], ["C", "2i", 0.2321, 0.083, 0.4298], ["C", "2i", 0.2909, 0.0282, 0.9473], ["C", "2i", 0.306, 0.14, 0.8553], ["C", "2i", 0.3292, 0.846, 0.942], ["C", "2i", 0.3593, 0.3516, 0.6704], ["C", "2i", 0.3593, 0.07, 0.7622], ["C", "2i", 0.3788, 0.7763, 0.8485], ["C", "2i", 0.3948, 0.8878, 0.7592], ["H", "2i", -0.0033, 0.9886, 0.1859], ["H", "2i", 0.0579, 0.7606, 0.3356], ["H", "2i", 0.0847, 0.3529, -0.0075], ["H", "2i", 0.2195, 0.4132, 0.6936], ["H", "2i", 0.2753, 0.2806, 0.859], ["H", "2i", 0.2828, 0.0074, 0.1141], ["H", "2i", 0.2987, 0.1087, 0.4983], ["H", "2i", 0.3889, 0.4009, 0.5907], ["H", "2i", 0.4042, 0.6354, 0.8459], ["H", "2i", 0.46, 0.3798, 0.7232], ["H", "2i", 0.4325, 0.8363, 0.6856], ["O", "2i", 0.0116, 0.5376, 0.8303], ["O", "2i", 0.3784, 0.1663, 0.6699], ["Br", "2i", 0.301, 0.6859, 0.0611], ["Cl", "2i", 0.2428, 0.757, 0.5263], ["Cl", "2i", 0.2514, 0.4119, 0.3559]], "relaxed_in": "r²SCAN+rVV10", "starting_structure": "a measured one from the Crystallography Open Database"}, "values": {"filled_shells": {"C 2p": {"electrons_per_atom": 2.7, "centre_eV": -5.21, "lower_mark_eV": -9.6, "upper_mark_eV": -1.2}, "H 1s": {"electrons_per_atom": 0.7, "centre_eV": -5.9, "lower_mark_eV": -9.9, "upper_mark_eV": -3.4}, "O 2p": {"electrons_per_atom": 4.4, "centre_eV": -3.98, "lower_mark_eV": -7.6, "upper_mark_eV": -0.6}, "Br 4p": {"electrons_per_atom": 5.0, "centre_eV": -2.55, "lower_mark_eV": -5.6, "upper_mark_eV": -1.1}, "Cl 3p": {"electrons_per_atom": 5.1, "centre_eV": -3.54, "lower_mark_eV": -6.9, "upper_mark_eV": -1.7}}, "shares_within_0.3_eV_of_the_valence_band_top_percent": {"C 2p": 60, "O 2p": 21, "Br 4p": 15, "H 1s": 2, "Cl 3p": 1, "the rest": 1}, "shares_within_0.3_eV_of_the_conduction_band_bottom_percent": {"C 2p": 78, "O 2p": 17, "Br 4p": 1, "Cl 3p": 1, "the rest": 3}, "shares_of_the_highest_filled_state_percent": {"C 2p": 53, "O 2p": 24, "Br 4p": 20, "H 1s": 2, "the rest": 1}, "shares_of_the_lowest_empty_state_percent": {"C 2p": 77, "O 2p": 17, "Br 4p": 1, "the rest": 4}}, "ground_state": {"method": "r²SCAN+rVV10", "program": "our DFT code", "energy_above_hull_meV_per_atom": 262, "magnetic_order": "none"}, "notes_on_the_results": {"notes": ["The remaining notes are on the crystal's structure and ground state.", "Its volume ends 7% smaller than in the measured structure from which it began. The calculation leaves out thermal and zero-point expansion."]}, "run_times": {"this_property": ["Our DFT code, r²SCAN+rVV10 single point with density of states (64 atoms, 48 k-points, 320-point k-mesh for the density of states): 5.5 min on 16 vCPUs (Intel Xeon)."]}}